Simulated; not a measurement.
{"series": "The ions of P(NEt2)X2, in the gas", "what_changes": "the ligand X", "about": "These values are gathered from the members' own records, and the series may have further members that aren't given here. A pair of members is compared in the methods that have both. The methods disagree on it if two put it in opposite orders, each by more than any stated margin, and it's otherwise too close to tell if one is within that margin. Signs are counted likewise. A percentage is null where the mean size is within the margin. Agreement between methods doesn't show that they're right.", "quantities": [{"quantity": "the vertical ionisation energy, in eV", "methods_and_checks": ["Single points in PySCF, in a triple-zeta basis with diffuse functions (quadruple zeta for CCSD(T)), on ωB97X-D3(BJ) structures, with a shared spin–orbit shift and, unless the value is vertical, zero-point energy. A member may never have been made. The check that follows covers only the members that are marked as within it. On 58 measured vertical ionisation energies of main-group molecules (all closed-shell, and mostly halides, hydrides and organics), ωB97M-V is off by a mean of 0.14 eV (1.3%), which passes the limit of 3% that was set beforehand, as do its trends."], "members": [{"member": "PH2(NEt2) (X = H)", "ωB97M-V": 8.46, "PBE0-D3(BJ)": 8.3, "r²SCAN-D4": 8.21, "B2GP-PLYP-D3(BJ)": 8.45, "CCSD(T)": 8.53}, {"member": "PMe2(NEt2) (X = Me)", "ωB97M-V": 7.97, "PBE0-D3(BJ)": 7.76, "r²SCAN-D4": 7.64, "B2GP-PLYP-D3(BJ)": 7.94, "CCSD(T)": 8.03}, {"member": "PCl2(NEt2) (X = Cl)", "ωB97M-V": 9.09, "PBE0-D3(BJ)": 8.9, "r²SCAN-D4": 8.75, "B2GP-PLYP-D3(BJ)": 9.08, "CCSD(T)": 9.17}], "agreement": {"margin": 0.05, "all methods": {"on_each_member's_sign": {"agree": 3, "disagree": 0}, "on_each_pair's_order": {"agree": 3, "disagree": 0}}, "PBE0-D3(BJ) against ωB97M-V": {"on_each_member's_sign": {"agree": 3, "disagree": 0}, "on_each_pair's_order": {"agree": 3, "disagree": 0}, "mean_difference": -0.187, "mean_absolute_difference_as_percent_of_the_mean_size": 2.2, "mean_absolute_difference_in_changes_between_members_as_percent_of_their_mean_size": 4.5}, "r²SCAN-D4 against ωB97M-V": {"on_each_member's_sign": {"agree": 3, "disagree": 0}, "on_each_pair's_order": {"agree": 3, "disagree": 0}, "mean_difference": -0.307, "mean_absolute_difference_as_percent_of_the_mean_size": 3.6, "mean_absolute_difference_in_changes_between_members_as_percent_of_their_mean_size": 8.0}, "B2GP-PLYP-D3(BJ) against ωB97M-V": {"on_each_member's_sign": {"agree": 3, "disagree": 0}, "on_each_pair's_order": {"agree": 3, "disagree": 0}, "mean_difference": -0.0167, "mean_absolute_difference_as_percent_of_the_mean_size": 0.2, "mean_absolute_difference_in_changes_between_members_as_percent_of_their_mean_size": 1.8}, "CCSD(T) against ωB97M-V": {"on_each_member's_sign": {"agree": 3, "disagree": 0}, "on_each_pair's_order": {"agree": 3, "disagree": 0}, "mean_difference": 0.07, "mean_absolute_difference_as_percent_of_the_mean_size": 0.8, "mean_absolute_difference_in_changes_between_members_as_percent_of_their_mean_size": 1.8}}}, {"quantity": "the adiabatic ionisation energy, in eV", "methods_and_checks": ["Single points in PySCF, in a triple-zeta basis with diffuse functions (quadruple zeta for CCSD(T)), on ωB97X-D3(BJ) structures, with a shared spin–orbit shift and, unless the value is vertical, zero-point energy. A member may never have been made. Each ion has the lowest form that any start reached. Other isomers weren't searched for, and may lie lower. The check that follows covers only the members that are marked as within it. On 34 measured adiabatic ionisation energies of main-group molecules (mostly small hydrides, halides and alkyls, and none of Ga, In, Sn or Zn), ωB97M-V is off by a mean of 0.16 eV (1.6%), which passes the limit of 3% that was set beforehand, as do its trends."], "members": [{"member": "PH2(NEt2) (X = H)", "ωB97M-V": 7.63, "PBE0-D3(BJ)": 7.45, "r²SCAN-D4": 7.34, "B2GP-PLYP-D3(BJ)": 7.54, "CCSD(T)": 7.67}, {"member": "PMe2(NEt2) (X = Me)", "ωB97M-V": 7.04, "PBE0-D3(BJ)": 6.82, "r²SCAN-D4": 6.72, "B2GP-PLYP-D3(BJ)": 6.91, "CCSD(T)": 7.07}, {"member": "PCl2(NEt2) (X = Cl)", "note": "In ωB97M-V the form found of PCl2(NEt2)⁺ lies 0.23 eV above PCl2 and NEt2⁺ (rearranged), so it's at best metastable, and a loose complex of those would be lower.", "ωB97M-V": 8.44, "PBE0-D3(BJ)": 8.22, "r²SCAN-D4": 8.1, "B2GP-PLYP-D3(BJ)": 8.33, "CCSD(T)": 8.45}], "agreement": {"margin": 0.05, "all methods": {"on_each_member's_sign": {"agree": 3, "disagree": 0}, "on_each_pair's_order": {"agree": 3, "disagree": 0}}, "PBE0-D3(BJ) against ωB97M-V": {"on_each_member's_sign": {"agree": 3, "disagree": 0}, "on_each_pair's_order": {"agree": 3, "disagree": 0}, "mean_difference": -0.207, "mean_absolute_difference_as_percent_of_the_mean_size": 2.7, "mean_absolute_difference_in_changes_between_members_as_percent_of_their_mean_size": 2.9}, "r²SCAN-D4 against ωB97M-V": {"on_each_member's_sign": {"agree": 3, "disagree": 0}, "on_each_pair's_order": {"agree": 3, "disagree": 0}, "mean_difference": -0.317, "mean_absolute_difference_as_percent_of_the_mean_size": 4.1, "mean_absolute_difference_in_changes_between_members_as_percent_of_their_mean_size": 3.6}, "B2GP-PLYP-D3(BJ) against ωB97M-V": {"on_each_member's_sign": {"agree": 3, "disagree": 0}, "on_each_pair's_order": {"agree": 3, "disagree": 0}, "mean_difference": -0.11, "mean_absolute_difference_as_percent_of_the_mean_size": 1.4, "mean_absolute_difference_in_changes_between_members_as_percent_of_their_mean_size": 2.9}, "CCSD(T) against ωB97M-V": {"on_each_member's_sign": {"agree": 3, "disagree": 0}, "on_each_pair's_order": {"agree": 3, "disagree": 0}, "mean_difference": 0.0267, "mean_absolute_difference_as_percent_of_the_mean_size": 0.3, "mean_absolute_difference_in_changes_between_members_as_percent_of_their_mean_size": 2.1}}}, {"quantity": "the peak of the total cross section for ionisation by electrons, in Å²", "methods_and_checks": ["The binary-encounter-Bethe (BEB) model, on PySCF's Hartree–Fock orbitals with its threshold moved to DFT's ionisation energy, or on G₀W₀'s levels from ωB97X-D3(BJ). Both have core potentials beyond Ne. On 13 measured peak cross sections of main-group molecules (etchants, CO2 and halides of Si, Ga, Ge and Sn), BEB on Hartree–Fock's levels is off by a mean of 1.54 Å² (20.6%), and it misses the limits that were set beforehand (20% in values, 50% in their differences, and 85% of those with the right sign). On those 13, BEB on G₀W₀'s levels is off by 22.7%, and misses the limits too. On 7 more (alcohols, oxides of nitrogen and C2H2), which are too few to judge, the two are off by 12.5% and 20.6%, or 16.1% and 19.5% with a rough value for SiMe4."], "members": [{"member": "PH2(NEt2) (X = H)", "BEB on Hartree–Fock's levels": 17.6, "BEB on G₀W₀'s levels": 18.8}, {"member": "PMe2(NEt2) (X = Me)", "BEB on Hartree–Fock's levels": 22.4, "BEB on G₀W₀'s levels": 24.9}, {"member": "PCl2(NEt2) (X = Cl)", "BEB on Hartree–Fock's levels": 21.6, "BEB on G₀W₀'s levels": 24.2}], "agreement": {"BEB on G₀W₀'s levels against BEB on Hartree–Fock's levels": {"on_each_member's_sign": {"agree": 3, "disagree": 0}, "on_each_pair's_order": {"agree": 3, "disagree": 0}, "mean_difference": 2.1, "mean_absolute_difference_as_percent_of_the_mean_size": 10.2, "mean_absolute_difference_in_changes_between_members_as_percent_of_their_mean_size": 29.2}}}, {"quantity": "the mean static electronic polarisability, in Å³", "methods_and_checks": ["ωB97M-V without its VV10 term, in PySCF, with all electrons in x2c-TZVPPall and diffuse functions. The polarisability is the electronic part alone, from the dipole in small static fields. The check that follows covers only the members that are marked as within it. On 16 measured polarisabilities (of hydrides, halides, three metallocenes and OsO4), ωB97M-V is off by a mean of 0.31 Å³ (3.6%), which passes the limit of 6% that was set beforehand, as do its trends."], "members": [{"member": "PH2(NEt2) (X = H)", "ωB97M-V": 12.9}, {"member": "PMe2(NEt2) (X = Me)", "ωB97M-V": 16.7}, {"member": "PCl2(NEt2) (X = Cl)", "ωB97M-V": 16.8}]}]}